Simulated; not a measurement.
{"formula": "Ba4Ga2O", "space_group": "P2_1/m", "property": "phonon-limited electrical resistivity", "method": {"name": "An attempt at harmonic phonons and their coupling to the electrons by linear response in r²SCAN, without spin–orbit coupling", "program": "dft", "known_error": "In our tests, several metals that have been made had an imaginary phonon in PBEsol, and of the 48 that didn't, three had one in r²SCAN."}, "notes": ["The run wasn't on the structure given, but on the one to which it relaxes again in r²SCAN without dispersion forces or moments.", "The remaining notes are on the crystal's structure and ground state.", "r²SCAN+rVV10 can give a metal moments that are too large, or that the real one lacks, and can choose the wrong order."], "caution": "The crystal's structure or ground state is in some doubt; see the notes after the results.", "values": {"resistivity_300K_microohm_cm": null}, "structure": {"cell": {"a": 8.016, "b": 7.36, "c": 8.819, "beta": 104.75}, "sites": [["Ba", "2e", 0.0601, 0.25, 0.3709], ["Ba", "2e", 0.5948, 0.25, 0.4483], ["Ba", "4f", 0.2793, 0.5058, 0.0708], ["Ga", "2e", 0.025, 0.25, 0.7634], ["Ga", "2e", 0.3314, 0.25, 0.739], ["O", "2e", 0.3132, 0.25, 0.2617]], "relaxed_in": "r²SCAN+rVV10", "starting_structure": "a calculated one from the Alexandria database"}, "ground_state": {"method": "r²SCAN+rVV10", "program": "dft", "energy_above_hull_meV_per_atom": 84, "magnetic_order": "ferromagnetic", "kind_of_order_is_decided_in_this_method": false}, "notes_on_the_results": {"notes": ["No value is given. The ground state has moments, which a run in PBEsol didn't keep, and this calculation is of the crystal without them.", "In r²SCAN it has an imaginary harmonic phonon, of 1.9i meV at Γ, which is small enough to be an error of the meshes or the functional. In that phonon, Ba has 61% of the atoms' mean square displacement and Ga 38%. That displacement is 87% along b and 13% in the plane of a and c. Of the mean square motion between Ba and its nearest neighbours (O), 1% is along the bonds and the rest across them. There were 2 runs, in which the phonons' mesh, the k-points and the Fermi surface's mesh stood for supercells of the following widths. At 12, 35 and 93 Å, a calculated phonon was imaginary, at 1.9i meV. At 13, 27 and 107 Å, the same happened. No larger mesh was tried, by our limits on a calculation's memory and time.", "The remaining notes are on the crystal's structure and ground state.", "The magnetic order is undecided, since a rougher run with opposed spins, which are slight within the atomic spheres, ended near or below parallel spins and wasn't followed up."]}, "run_times": {"this_property": ["r²SCAN single point (14 atoms, 3×3×3 k-mesh): 16 s on 4 vCPUs (Intel Xeon).", "r²SCAN relaxation, 2 runs (14 atoms): 35 s (90 k-points, 5 steps) and 92 s (180 k-points, 4 steps) on 16 vCPUs (Intel Xeon).", "r²SCAN DFPT electron–phonon coupling with its ground state, Boltzmann resistivity and Eliashberg equations, completed despite an imaginary phonon, 2 runs (14 atoms): 1.7 h (48 k-points, 6-point q-mesh, 3,072-point fine k- and q-mesh) and 1.9 h (108 k-points, 4-point q-mesh, 2,048-point fine k- and q-mesh) on 60 vCPUs (Intel Xeon).", "Together these used 212 vCPU-hours."]}}